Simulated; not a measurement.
{"formula": "Ca2Pd4Sb3As", "space_group": "P-4m2", "property": "optical response and colour of a metal", "method": {"name": "r²SCAN", "program": "dft", "known_error": "In our tests on 21 metals, its reflectance near 633 nm missed the measured one by 4 percentage points in the median, but by 19 to 28 in copper, TiN and AuAl₂, and in an earlier test by 38 in VN."}, "notes": ["The spectrum is that of independent particles, without local fields or spin–orbit coupling. The free electrons' damping isn't calculated, but taken as 0.1 eV. The transitions between bands are smeared by 0.1 eV, and their lifetimes, which would smooth peaks and dips, are left out.", "A reflectance is a flat surface's at normal incidence, and the colour is that of its mirror reflection in daylight. They and ε are means over polarisations. The film is free-standing and has that mean ε, and the sunlight is AM1.5G. The sphere is far smaller than the wavelength, and a value for a range is a mean over photon energy. The dip is the lowest clear local minimum from 390 to 750 nm, and its place is only rough.", "The lowest plasmon is taken as the first energy at which ε₁ rises through zero with an ε₂ under 2, or under 5 if that zero is sharp. The strongest peak of energy loss can lie far higher."], "structure": {"cell": {"a": 4.522, "c": 10.663}, "sites": [["Ca", "2g", 0, 0.5, 0.2481], ["Pd", "1a", 0, 0, 0], ["Pd", "1b", 0.5, 0.5, 0], ["Pd", "2g", 0, 0.5, 0.6243], ["Sb", "1c", 0.5, 0.5, 0.5], ["Sb", "2g", 0, 0.5, 0.8664], ["As", "1d", 0, 0, 0.5]], "relaxed_in": "r²SCAN", "starting_structure": "a calculated one from the Alexandria database"}, "values": {"unscreened_plasma_energy_of_free_electrons_eV": 4.15, "least_unscreened_plasma_energy_over_polarisations_eV": 3.37, "polarisation_of_plasmon_and_onset": "across c", "lowest_plasmon_eV": 2.49, "interband_onset_eV": null, "width_of_clear_window_above_plasmon_eV": 0.0, "reflectance_percent": {"450 nm": 26, "550 nm": 55, "633 nm": 66, "650 nm": 68}, "permittivity_at_633_nm": {"ε1": -8.1, "ε2": 8.3}, "dip_in_reflectance": {"wavelength_nm": 460, "reflectance_percent": 26}, "interband_ε2": {"0.5 eV": 85, "0.75 eV": 51, "1 eV": 35, "1.25 eV": 27, "1.5 eV": 16, "2 eV": 7.7, "3 eV": 7.8, "5 eV": 7.1}, "plasmonic_quality_−ε1/ε2_at_633_nm": 0.99, "colour_CIELAB": {"L*": 78, "a*": 3, "b*": 31, "C*": 32}, "sunlight_absorbed_by_an_opaque_piece_percent": 38, "daylight_through_a_10_nm_film_percent": 53, "width_of_hyperbolic_range_eV": 0.0, "absorption_of_a_small_sphere_in_water_um2_per_um3": {"400 to 700 nm": 30, "700 to 1350 nm": 5.1}, "mean_interband_ε2_from_800_to_2500_nm": 40}, "ground_state": {"method": "r²SCAN", "program": "dft", "energy_above_hull_meV_per_atom": 42, "magnetic_order": "none"}, "notes_on_the_results": {"notes": ["The free electrons' plasma energy is 4.15 eV (4.5 across c and 3.4 along c). The plasmon is given for light polarised across c, where the crystal conducts best. With the transitions between bands, the lowest plasmon lies at 2.49 eV, where that polarisation's ε₁ rises through zero and ε₂, with the free electrons' part, is 4.1. With such a loss a zero counts only if its width is under a fifth of its energy, and this one's width is 0.49 eV. By axis, the lowest plasmons are: 2.49 eV across c and none under 8 eV (a zero at 2.68 eV is too damped) along c.", "Up to 8 eV, the mean ε₂ of the transitions between bands has local peaks of 8.4 at 3.5 eV and 5.7 at 7.3 eV. For light polarised across c, the ε₂ of the transitions between bands is already over 1 at 0.3 eV, the lowest energy that is looked at, so no onset is given. It is over 1 at the plasmon, so no clear window, in which it would stay under 1, opens there.", "At 633 nm, depending on the polarisation, it reflects 67% across c and 64% along c, a contrast of 4 points by the unrounded values.", "Between 0.5 and 5 eV, a small sphere of it in water absorbs with its most prominent peak at 2.35 eV, where its cross-section for each volume is 51 μm² per μm³ and ε is −2.4 + 4.3i for the polarisation that absorbs most. The sphere's plasmon needs ε₁ near −3.5 and a small ε₂.", "From 5.24 eV to 5.60 eV, ε₁ is negative for one polarisation and positive for another, and that is the widest of several such stretches. But to count as hyperbolic it has to be larger in size than ε₂ in both, and no such range is 0.05 eV wide. Within that stretch it comes nearest at 5.32 eV, where ε is 0.20 + 6.7i across c and −0.20 + 6.8i along c."]}, "run_times": {"this_property": ["r²SCAN single point with independent-particle optics (10 atoms, 294 k-points, 147-point k-mesh for the optics, 170 bands, k·p interpolation between the k-points): 1.9 min on 4 vCPUs (AMD EPYC)."]}}